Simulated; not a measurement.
{"formula": "Ba5Nb4O15", "space_group": "P-3m1", "property": "dielectric response", "method": {"name": "r²SCAN perturbation theory, at 0 K", "program": "dft", "known_error": "In our tests against measurements, in r²SCAN, electronic permittivities under 5, in transition metals' compounds, were typically 10% off (4 crystals), and static ones over 40 were from 6 to 130% too high, the largest worst (8, mostly measured at room temperature)."}, "notes": ["The indices and the reflectance, at normal incidence, hold well below the gap and above the vibrations, and the polarisability is by Clausius and Mossotti's relation. A single permittivity is a mean over directions, and the single index and the reflectance follow from the mean electronic permittivity. The principal indices are listed lowest first, and the birefringence is their spread.", "Tensors have x along a and y in the plane of a and b, and a Born tensor is that of the atom at its site's listed position, with a row for each direction of the field. An element's sites are numbered in the structure's order.", "The listed frequencies are harmonic, at Γ and transverse, with each degenerate set given once. Stability away from Γ wasn't calculated.", "The remaining notes are on the crystal's structure and ground state.", "In a wide-gap oxide of Ti, V, Nb, Ta, Mo or W, the gap in r²SCAN is typically 0 to 15% below the measured edge of absorption, by our tests."], "structure": {"cell": {"a": 5.811, "c": 11.821}, "sites": [["Ba", "1a", 0, 0, 0], ["Ba", "2d", "1/3", "2/3", 0.2083], ["Ba", "2d", "1/3", "2/3", 0.5708], ["Nb", "2c", 0, 0, 0.317], ["Nb", "2d", "1/3", "2/3", 0.8948], ["O", "3e", 0.5, 0, 0], ["O", "6i", 0.1634, 0.8366, 0.3871], ["O", "6i", 0.1696, 0.8304, 0.8082]], "relaxed_in": "r²SCAN", "starting_structure": "a measured one from the Crystallography Open Database"}, "values": {"static_permittivity": 73.3, "electronic_permittivity": 4.64, "ionic_permittivity": 68.7, "refractive_index": 2.15, "principal_refractive_indices": [2.066, 2.196, 2.196], "birefringence": 0.131, "reflectance_below_the_gap": 0.134, "electronic_polarisability_Å3_per_formula_unit": 45.2, "static_permittivity_tensor": [[98.9, 0, 0], [0, 98.9, 0], [0, 0, 22.1]], "electronic_permittivity_tensor": [[4.82, 0, 0], [0, 4.82, 0], [0, 0, 4.27]], "born_charges_e": [{"site": "Ba1", "mean": 2.62, "tensor": [[2.93, 0, 0], [0, 2.93, 0], [0, 0, 2.0]]}, {"site": "Ba2", "mean": 2.74, "tensor": [[2.91, 0, 0], [0, 2.91, 0], [0, 0, 2.41]]}, {"site": "Ba3", "mean": 3.12, "tensor": [[2.9, 0, 0], [0, 2.9, 0], [0, 0, 3.57]]}, {"site": "Nb1", "mean": 5.78, "tensor": [[6.29, 0, 0], [0, 6.29, 0], [0, 0, 4.75]]}, {"site": "Nb2", "mean": 7.22, "tensor": [[7.81, 0, 0], [0, 7.81, 0], [0, 0, 6.03]]}, {"site": "O1", "mean": -3.01, "tensor": [[-1.94, 0, 0], [0, -4.47, -1.83], [0, -1.49, -2.61]]}, {"site": "O2", "mean": -2.41, "tensor": [[-2.98, 0.76, -0.63], [0.76, -2.1, 0.36], [-0.7, 0.4, -2.16]]}, {"site": "O3", "mean": -2.8, "tensor": [[-3.56, 1.0, -1.32], [1.0, -2.4, 0.76], [-1.14, 0.66, -2.45]]}], "infrared_active_frequencies_cm-1": [66, 94, 107, 111, 121, 131, 135, 148, 188, 221, 237, 272, 314, 351, 410, 413, 421, 478, 537, 558, 693, 779, 849], "permittivity_that_each_adds": [19.8, 2.94, 25.8, 10.2, 0.13, 0.46, 0.05, 0.07, 4.04, 0.14, 1.41, 0.16, 1.72, 0.0, 0.0, 0.0, 0.02, 0.14, 0.71, 0.51, 0.34, 0.01, 0.01], "other_optical_frequencies_cm-1": [80, 96, 96, 104, 107, 113, 153, 168, 168, 188, 234, 236, 272, 281, 303, 318, 382, 421, 437, 538, 683, 758, 849], "highest_polar_longitudinal_frequency_cm-1": 855}, "measured": ["The measured static permittivity is 42, corrected for porosity, at room temperature, by microwave dielectric resonance, on a polycrystal (Jawahar, thesis, 2002).", "A static permittivity can change greatly with temperature where a phonon is soft.", "Measured: static permittivity 39 (ceramic, at microwave frequency).", "Measured: static permittivity 40 (5H hexagonal perovskite, ceramic, microwave frequency)."], "ground_state": {"method": "r²SCAN", "program": "dft", "energy_above_hull_meV_per_atom": 0, "magnetic_order": "none"}, "notes_on_the_results": {"notes": ["Of the 68.7 that the ions add to the mean permittivity, 25.8 comes from the vibration at 107 cm⁻¹ (kinetic energy 56% O and 38% Ba), 19.8 from that at 66 cm⁻¹ (71% Ba and 21% O) and 10.2 from that at 111 cm⁻¹ (75% Ba and 22% O). The polar vibrations' mean frequency, weighted by what each adds and taken over inverse squares, is 92 cm⁻¹.", "The lowest optical vibration's kinetic energy is 71% Ba and 21% O, and the highest one's 95% O.", "The structure's symmetry forbids piezoelectricity."]}, "run_times": {"this_property": ["r²SCAN DFPT Γ-point phonons, permittivity and Born charges with their ground state (24 atoms, 36 k-points, 48-point k-mesh for the field's response in a reduced basis): 6.7 min on 16 vCPUs (AMD EPYC).", "r²SCAN DFPT Γ-point phonons with their ground state (24 atoms, 144 k-points): 30 min on 16 vCPUs (AMD EPYC).", "Together these used 9.8 vCPU-hours."]}}